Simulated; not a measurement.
{"film": "HfSi", "face": "HfSi(210)", "precursor": "HfCp2Cl2", "co_reactants": ["SiHCl3", "H2"], "abbreviations": {"CpH": "cyclopentadiene, C5H6", "Cp": "cyclopentadienyl, C5H5"}, "about": "A calculated cycle of thermal atomic layer deposition (ALD), in growth on one face of the film itself, so it says nothing of nucleation on another material. Its values are calculated, and use a measurement only where they say so. The precursor and the process may never have been tried, and volatility wasn't calculated. * marks an adsorbed species, (g) a gas and (s) a solid. Formulas show which atoms are joined, and no multiple bonds.", "caveat": "In rev-vdW-DF2's tests of this slab with Cl, CO and an adatom, a finer k-mesh than the energies' moved an energy of adsorption by up to 0.004 eV (0.2%), a wider cell (where the site was the same) by 0.009 eV (0.5%), and more held layers by 0.07 eV (4.1%), where the percentages are of those energies' mean size.", "series": ["Thermal ALD on HfSi(210) with SiHCl3 and then H2, in which the metal's precursor changes", "Thermal ALD on HfSi(210) from HfCp2Cl2, in which the co-reactant changes", "Thermal ALD from HfCp2Cl2 and SiHCl3 and then H2, in which the film or its face changes"], "conditions": "HfCp2Cl2 at 10 Pa for 2 s, then SiHCl3 at 100 Pa for 10 s, then H2 at 100 Pa for 10 s, each followed by 5 s in vacuum.", "method": {"slab": "The slab was cut from the crystal at rev-vdW-DF2's lattice (a = 6.878, b = 3.778, c = 5.234 Å), and is 6.0 Å thick, with its lowest 42% of atoms held and Si outermost. In rev-vdW-DF2 it had the lowest surface energy of 39 endings of 9 low-index faces that aren't polar, each in its smallest cell, at chemical potentials midway between those of the film's equilibria with its two neighbouring solids.", "dft": "Plane-wave PAW DFT in our DFT code. Each adsorbed fragment and each step was calculated alone on a slab about 11 to 14 Å wide. Learned potentials proposed poses and paths, and rev-vdW-DF2 gave the structures and the adsorbates' harmonic vibrations. r²SCAN+rVV10, optB88-vdW and RPBE are single points on those. optB88-vdW is close kin to rev-vdW-DF2, so their agreement shows little. RPBE has no dispersion, and can leave a molecule unbound on those structures, which acts as a false barrier to its landing, so its kinetics means little for bulky precursors.", "network": "The steps were listed by rule: the loss of each ligand, the scissions of small fragments, chosen transfers of H and of ligands, and the ways to volatile products. A step outside that list may be faster. A metal complex or silane that any of our cycles doses is taken only in the pose in which it lands, even where a step makes it on the face. Some have a form that is lower by 0.2 to about 2 eV, so such a step can be far too slow. A larger ligand breaks down only by the one or two routes that a rough search with the learned potential PET-MAD found easiest, and takes H in one order. That choice matters: for one Ru precursor, adding other cycles' carbon fragments cut the growth 7 to 600 times, and the precursor's own deposition thousands of times.", "rates": "Harmonic transition-state theory, on the adsorbates' own modes less a saddle's lowest, with those under 50 cm⁻¹ raised to that, and ideal gases with their full entropy. There's no tunnelling, and equivalent paths count once. Diffusion and a molecule's landing in its adsorbed state are assumed to have no barrier. An atom joins or leaves a solid, with no barrier, as a bare adatom. On a flat face a lone one usually lies well above the solid, so the last ligand may leave more easily at a real step or island. A metal atom can also do so with one of the face's O, as at a kink, and in a further run with one halogen. Either can give etching, which may or may not be real. Where DFT's layers of a compound film's own elements, or of Al or Zn, gather into islands, atoms also pass straight between those and the solids, which can speed etching as well as growth, though a step's values are a lone adatom's. Other atoms first have to leave theirs.", "simulation": "Our own mean-field rate equations, with 15 sites a nm² and nothing fitted to measurements, ran from the clean face for up to 100 cycles. Residues can go on building up for thousands, so even a growth that isn't marked as still changing may later fall, or stop. By-products never return, one with a metal, Si or B but no C or H leaves no faster than its vapour pressure in that functional allows (where it isn't also a reactant, and the calculated solids and 100 Pa of O2 can make it up; RPBE's is often many powers of ten above the others', and can give false etching), and the face keeps its structure. In a cycle, residues stay on top and block the face, and a solid that their chemical potentials favour is only noted. The precursor was also run by itself, on the steps that all its cycles on this face share, and once more with its metal's carbides, nitrides, oxides and phosphides free to grow and one atomic layer of the film within reach. Any carbon of its own can also become graphite, with no barrier, in a third such run, and in no other. In those three its own O, and its N except on a nitride, are crowded as its other fragments are. No other solid has a surface of its own, so the model can miss the growth of an oxide that ends a real window. The cycles ended sooner only where they repeated exactly, or were very slow to integrate. Any others are marked as still changing if their deposit varied by over 5% plus 0.005 atoms a nm² in the last 30, unless they swing. A swing's mean can depend on the time steps. The metal and each calculated compound of the film's two elements can grow, with no barrier to nucleation or to mixing, though a bare metal atom reaches a compound only through its pure solid, and one atomic layer of the earlier film can react in each cycle, or in the whole of a reactant's run by itself. Many windows rest on that depth. Si or B that nothing takes up stays adsorbed, so its dose limits itself by assumption. Bare foreign adatoms that are under 1e-20 a site name no solid, unless the face also holds islands of them, or bare carbon chains.", "crowding": "A fragment's binding weakens as in DFT's layers of it, or of one with the same two or more atoms other than H, and steeply beyond the densest, which a small cell can make too sharp for a large ligand. Any other, and NH3, is raised by the layer's spreading pressure times its van der Waals footprint, and if it's volatile by at most its binding. Any attraction in DFT's layers is left out, unless single atoms gather into islands. A gas with a calculated vapour pressure counts as volatile above 1e-4 Pa, a sharp switch that can itself start or stop the growth. Only this cycle's own layers lend their curves, so another cycle on this face may crowd the same fragment differently. A molecule that may lie on top of the layer takes almost no room, so one that evaporates slowly can pile up past a layer. A metal complex's saddle is raised as its reactants are, and any other by the mean of its two sides. There are no hydrogen bonds between unlike species, so NH3 and H2O are hindered too much. In 5678 of our rev-vdW-DF2 calculations of a fragment or a saddle in a layer of another, made after this rule was chosen, the mean rise was 0.52 eV, and 0.80 eV by this rule, whose mean error was 0.50 eV (77% of the rises' mean size). 40% of those layers were of O, CO, Cl or F, and 75% on pure metals. A full layer can jam, since a step's products need their whole size in it, which can give a false lack of growth. Growth can be very sensitive to those sizes: making one residue 7% smaller cut one cycle's a hundredfold, and giving fragments that differ only in H their own sizes, in place of one, moved some onsets by over 200 K, in several functionals alike. The model also assumes that H crowds only H, that bare metal atoms crowd only each other, that a co-reactant's own O, N, halogen, Si, B, Al or Zn species crowd only each other (but for O beside a halide or oxide precursor), and that all the rest crowd each other. In DFT's layers those groups do crowd each other. The assumption stands in for a real layer's defects and for reactions on top of it, so the groups' amounts can add up to more than a real face holds. One further run has a single group. Where a layer was calculated in two cells, and its lone fragment binds more strongly in the wider one than in the narrower, that gain is left out, as is any smaller repulsion."}, "checks_against_measurements": ["This model missed our pass mark against published processes (70% of each outcome right, and temperatures within 50 K, better than guessing their median and 75% in order). So did an earlier version, whose cases guided its changes. It ran at its own doses, on flat faces, and is fitted to no case, but wasn't built blind to any. Growth counted, self-limited or not, at any temperature that the paper tried, unless one foreign solid stayed favoured. The figures are rev-vdW-DF2's. Its new cases are too few for a pass. Of 6 processes that grew the metal, it grew it in 3, but all of those are just old cases with one more dose. In 6 that grew an oxide or a nitride, it grew no metal, but nothing else either. For 7 precursors, its temperatures of decomposition were a mean 219 K from the published ones (42% of the absolute temperature; +162 K with its sign), or 120 K (23%; +40 K) if their carbon can become graphite, against 85 K for guessing their median. Many of the published ones are only upper bounds, and one is disputed. On the old cases, which are no test of the changes, it grew the metal in 19 of the 24 that did (RPBE in 4, and rev-vdW-DF2 in 2 if every adsorbate crowds every other), and wrongly in 3 of the 11 that didn't. It was off by 78 K (16%; +58 K) in 18 lowest reported temperatures of growth, against 47 K for guessing, and by 267 K (50%; +255 K) in 8 of decomposition, or 126 K (24%; +37 K) with graphite, against 86 K. Temperatures outside 50 to 650 °C count as those ends, and without graphite 9 of the 15 precursors didn't decompose below 650 °C. Most of the processes that grew the metal burn the ligands of Ru, Rh or Ir, and none confirms the model's growth from a chloride, or of a silicide or an aluminide.", "The model also missed our pass mark on published processes for Co, Cu, Ni, Pt, W and four nitrides, with no silicide or aluminide among them. They were listed beforehand, but the model was then changed after runs on closely related cycles, and a few weren't calculated. In rev-vdW-DF2 it grew the metal in 13 of 15 that did (7 if every adsorbate crowds every other, and 4 in RPBE), though two of those were only a Cu precursor's own decomposition. The count stayed at 13 until more of nitrogen's steps were added, which made it 14, but that came after these results had been seen, so the gain is no test. It grew the metal in just 2 of 12 more that had been set aside as poorer tests. It grew a conducting nitride in 2 of 10 that did, and only from 450 °C. Of 28 that gave an oxide, another nitride or nothing, it wrongly grew the conductor in 11 (4 with that crowding), and nothing in 14. With O₂ or O₃ as the only co-reactant, all 12 processes of Co, Cu, Ni and W really gave oxides, but it gave the metal in 7. It was off by a mean 122 K (23% of the absolute temperature; +89 K with its sign) in 11 lowest reported temperatures of growth, most of all on the nitrides, against 79 K for guessing their median. In 11 temperatures of decomposition, many only bounds and none on Cu or Ni, it was off by 264 K (51%; +264 K), or 135 K (26%; +84 K) with graphite, against 66 K. Those figures count as 650 °C the 2 that didn't grow below that, and the 7 that didn't decompose (1 with graphite).", "Against the tabulated enthalpies of 26 whole reactions of 12 precursors (halides, carbonyls and RuO₄), for each molecule of precursor, the mean absolute error was 1.57 eV (47% of the mean size) in rev-vdW-DF2, 1.59 (47%) in r²SCAN+rVV10, 1.94 (57%) in optB88-vdW and 1.76 (52%) in RPBE. Every one was too far uphill in every method, so the methods' spread doesn't show this error. VASP repeated three of them in all but RPBE, and was a further 0.05 to 0.36 eV uphill (2% to 13% of the error). In rev-vdW-DF2, 93 differences between them of over 0.3 eV (5.1 on average) were 15% off, and 95% had the right sign. So rev-vdW-DF2 missed our pass mark (0.5 eV and 15%). For 3 that burn two precursors' ligands, the mean absolute error was 5.53 eV (8.9% of the mean size) in rev-vdW-DF2, 4.46 (7.1%) in r²SCAN+rVV10, 5.67 (9.1%) in optB88-vdW and 4.88 (7.8%) in RPBE. So rev-vdW-DF2 missed our pass mark (the same).", "Against 15 barriers of small molecules on Ru, Rh, Ir and NiAl, derived from measurements (three are those of functionals that match molecular beams, one of them RPBE), the mean absolute error was 0.41 eV (46% of the mean size) in rev-vdW-DF2, 0.50 (55%) in r²SCAN+rVV10, 0.35 (39%) in optB88-vdW and 0.16 (18%) in RPBE. On average rev-vdW-DF2 put the 7 from the gas 0.56 eV (77%) too low, the 5 splittings on the surface 0.29 eV (31%) too low and the 3 recombinations 0.28 eV (22%) too high. In rev-vdW-DF2, 29 differences between them of over 0.2 eV (0.87 on average) were 58% off, and 86% had the right sign. So rev-vdW-DF2 missed our pass mark (0.2 eV and 25%, with differences under 50% off and 85% right in sign). RPBE met it. Trends between faces are barely tested. No measured case had a halogen, a precursor or a large ligand, or was on Mo or a silicide.", "Against 9 binding energies of H, O and small molecules on Ru, Rh and Ir, derived from measurements, the mean absolute error was 0.33 eV (29% of the mean size) in rev-vdW-DF2, 0.49 (43%) in r²SCAN+rVV10, 0.33 (29%) in optB88-vdW and 0.29 (25%) in RPBE. In rev-vdW-DF2, all of them were too strong. RPBE's error is mostly that of NH₃ and two alkanes, which it binds too weakly or not at all. In rev-vdW-DF2, 7 differences between them of over 0.2 eV (0.61 on average) were 25% off, and 100% had the right sign. So rev-vdW-DF2 missed our pass mark (0.2 eV and 25%, with differences under 50% off and 85% right in sign). Trends between faces are barely tested. No measured case had a halogen, a precursor or a large ligand, or was on Mo or a compound."], "this_network": {"fragments": 80, "steps": {"with a saddle": 107, "with no saddle on their lowest proposed path": 3, "with an estimated top": 4, "dropped, since a fragment of theirs falls apart by itself": 2, "left out for want of a value": 1}, "layers": 14, "left_out": ["SiCl* + H* → HCl* + Si*"]}, "how_steps_are_given": "Each functional's list is the reaction energy and the barrier (electronic, in eV), and log10 of the rate constant per second at 200, 300 and 400 °C. All are for the bare face, and count from reactants that lie apart, so crowding changes them. A rate is the constant times each reactant's coverage, and a landing's is for one site at its dose's pressure. The bonds and the prefactor are rev-vdW-DF2's, and the prefactor goes with the electronic barrier at 300 °C. The lists of fastest steps rank only scissions, chosen transfers and desorption, and not additions or most other reverse steps, which may be faster.", "cycle": {"simulation": "rev-vdW-DF2's at 400 °C", "outcome": "no growth of HfSi", "route": "A closed route for one unit of film, which doesn't run at any useful rate. It's pieced together from the commonest steps in any of that simulation's cycles, with a preference for taking up a co-reactant and for ordinary by-products.", "net": {"reaction": "HfCp2Cl2(g) + SiHCl3(g) + 7 H2(g) → HfSi(s) + 5 C2H4(g) + 5 HCl(g)", "electronic energy, and free energy at 200, 300 and 400 °C with each gas at 1 bar, in eV": {"rev-vdW-DF2": [5.64, 4.68, 4.35, 4.05], "r²SCAN+rVV10": [5.86, 4.9, 4.57, 4.27], "optB88-vdW": [5.94, 4.98, 4.65, 4.35], "RPBE": [4.23, 3.28, 2.95, 2.64]}, "agreement": "The functionals agree on the sign at 300 °C, where they differ by up to 1.70 eV, or 41% of its mean size."}, "doses": [{"dose": "HfCp2Cl2", "sum": "HfCp2Cl2(g) + Si* → HfSi(s) + 2 cyclo[CCHCHCHCH]* + 2 HCl(g)", "steps": [{"step": "HfCp2Cl2(g) → HfCp2Cl2*", "rev-vdW-DF2": [-1.95, 0.0, 3.6, 3.6, 3.5], "r²SCAN+rVV10": [-2.09, 0.0, 3.6, 3.6, 3.5], "optB88-vdW": [-2.07, 0.0, 3.6, 3.6, 3.5], "RPBE": [-0.21, 0.0, 0.0, -0.2, -0.2]}, {"step": "HfCp2Cl2* → Hf(cyclo[CCHCHCHCH])CpCl2* + H*", "rev-vdW-DF2": [-0.05, 0.74, 6.2, 7.3, 8.1], "r²SCAN+rVV10": [0.01, 0.78, 5.8, 7.0, 7.8], "optB88-vdW": [0.11, 0.83, 5.3, 6.6, 7.5], "RPBE": [0.36, 1.04, 3.0, 4.7, 5.8], "bonds_at_the_saddle": "C–H 1.52 Å", "log10_prefactor": 13.8}, {"step": "Hf(cyclo[CCHCHCHCH])CpCl2* → HfCpCl2* + cyclo[CCHCHCHCH]*", "note": "Its lowest proposed path had no saddle. Any further barrier is the height of a pose on that path over the lowest one.", "rev-vdW-DF2": [-0.79, 0.62, 7.1, 8.3, 9.2], "r²SCAN+rVV10": [-0.82, 0.63, 7.0, 8.2, 9.1], "optB88-vdW": [-0.76, 0.55, 7.9, 9.0, 9.7], "RPBE": [-0.77, 0.71, 6.2, 7.6, 8.5], "log10_prefactor": 13.8}, {"step": "HfCpCl2* → HfCpCl* + Cl*", "rev-vdW-DF2": [0.42, 0.61, 6.3, 7.4, 8.2], "r²SCAN+rVV10": [0.49, 0.71, 5.2, 6.5, 7.4], "optB88-vdW": [0.45, 0.66, 5.8, 7.0, 7.8], "RPBE": [0.38, 0.76, 4.7, 6.0, 7.0], "bonds_at_the_saddle": "Hf–Cl 3.57 Å", "log10_prefactor": 12.7}, {"step": "HfCpCl* → Hf(Cp)* + Cl*", "rev-vdW-DF2": [0.94, 1.25, 0.0, 2.3, 4.0], "r²SCAN+rVV10": [1.08, 1.39, -1.5, 1.1, 2.9], "optB88-vdW": [0.91, 1.23, 0.3, 2.5, 4.2], "RPBE": [0.8, 1.1, 1.5, 3.6, 5.1], "bonds_at_the_saddle": "Hf–Cl 3.47 Å", "log10_prefactor": 13.3}, {"step": "Hf(Cp)* → Hf* + (Cp)*", "rev-vdW-DF2": [1.49, 2.06, -8.5, -4.7, -2.0], "r²SCAN+rVV10": [1.83, 2.36, -11.7, -7.4, -4.3], "optB88-vdW": [1.45, 1.99, -7.7, -4.1, -1.5], "RPBE": [1.68, 2.19, -9.9, -5.8, -3.0], "bonds_at_the_saddle": "Hf–C 3.37 Å", "log10_prefactor": 13.4}, {"step": "(Cp)* → cyclo[CCHCHCHCH]* + H*", "rev-vdW-DF2": [0.02, 1.38, -0.3, 1.9, 3.5], "r²SCAN+rVV10": [-0.01, 1.49, -1.5, 0.9, 2.7], "optB88-vdW": [0.13, 1.5, -1.7, 0.8, 2.6], "RPBE": [0.35, 1.67, -3.5, -0.7, 1.3], "bonds_at_the_saddle": "C–H 1.59 Å", "log10_prefactor": 14.0}, {"step": "Cl* + H* → HCl(g)", "times": "2", "note": "No minimum was found for HCl*, whose pieces stand for it.", "rev-vdW-DF2": [1.99, 1.99, -5.9, -2.2, 0.3], "r²SCAN+rVV10": [2.1, 2.1, -7.0, -3.1, -0.4], "optB88-vdW": [2.07, 2.07, -6.7, -2.9, -0.2], "RPBE": [1.53, 1.53, -0.9, 1.9, 3.8], "log10_prefactor": 15.3}, {"step": "Hf* → Hf(s)", "reaction_energy_eV": {"rev-vdW-DF2": -1.46, "r²SCAN+rVV10": -1.71, "optB88-vdW": -1.49, "RPBE": -1.51}}, {"step": "Hf(s) + Si* → HfSi(s)", "reaction_energy_eV": {"rev-vdW-DF2": -1.74, "r²SCAN+rVV10": -1.95, "optB88-vdW": -1.7, "RPBE": -1.73}}]}, {"dose": "SiHCl3", "sum": "SiHCl3(g) → SiCl3* + 1/2 H2(g)", "steps": [{"step": "SiHCl3(g) → SiHCl3*", "rev-vdW-DF2": [-1.71, 0.0, 4.8, 4.8, 4.8], "r²SCAN+rVV10": [-1.72, 0.0, 4.8, 4.8, 4.8], "optB88-vdW": [-1.68, 0.0, 4.8, 4.8, 4.8], "RPBE": [-0.52, 0.0, 4.8, 4.8, 4.8]}, {"step": "SiHCl3* → SiCl3* + H*", "rev-vdW-DF2": [-0.38, 0.01, 12.6, 12.6, 12.6], "r²SCAN+rVV10": [-0.31, 0.02, 12.5, 12.5, 12.5], "optB88-vdW": [-0.41, 0.01, 12.6, 12.6, 12.6], "RPBE": [-0.37, 0.01, 12.6, 12.6, 12.6], "bonds_at_the_saddle": "Si–H 1.78 Å", "log10_prefactor": 12.7}, {"step": "2 H* → H2*", "times": "1/2", "rev-vdW-DF2": [0.09, 0.67, 6.5, 7.7, 8.6], "r²SCAN+rVV10": [0.1, 0.71, 6.1, 7.4, 8.3], "optB88-vdW": [0.05, 0.66, 6.6, 7.8, 8.6], "RPBE": [-0.03, 0.62, 7.1, 8.2, 9.0], "bonds_at_the_saddle": "H–H 1.29 Å", "log10_prefactor": 13.6}, {"step": "H2* → H2(g)", "times": "1/2", "rev-vdW-DF2": [0.38, 0.38, 11.0, 11.6, 11.9], "r²SCAN+rVV10": [0.44, 0.44, 10.4, 11.1, 11.5], "optB88-vdW": [0.37, 0.37, 11.2, 11.7, 12.1], "RPBE": [0.18, 0.18, 13.0, 13.1, 13.1], "log10_prefactor": 14.9}]}, {"dose": "H2", "sum": "2 cyclo[CCHCHCHCH]* + SiCl3* + 15/2 H2(g) → 5 C2H4(g) + 3 HCl(g) + Si*", "steps": [{"step": "cyclo[CCHCHCHCH]* → CHCHCHCHC*", "times": "2", "rev-vdW-DF2": [0.33, 1.84, -5.3, -2.0, 0.4], "r²SCAN+rVV10": [0.29, 1.92, -6.0, -2.6, -0.2], "optB88-vdW": [0.33, 1.85, -5.3, -2.0, 0.3], "RPBE": [0.52, 1.93, -6.1, -2.7, -0.3], "bonds_at_the_saddle": "C–C 2.06 Å", "log10_prefactor": 14.2}, {"step": "CHCHCHCHC* → CHCHCHC* + CH*", "times": "2", "rev-vdW-DF2": [0.11, 1.11, 1.9, 3.9, 5.2], "r²SCAN+rVV10": [0.07, 1.13, 1.7, 3.7, 5.1], "optB88-vdW": [0.1, 1.11, 1.8, 3.8, 5.2], "RPBE": [0.13, 1.18, 1.1, 3.2, 4.7], "bonds_at_the_saddle": "C–C 2.24 Å", "log10_prefactor": 13.6}, {"step": "SiCl3* → SiCl2* + Cl*", "rev-vdW-DF2": [-0.35, 0.08, 12.0, 12.1, 12.2], "r²SCAN+rVV10": [-0.3, 0.12, 11.6, 11.8, 12.0], "optB88-vdW": [-0.35, 0.07, 12.1, 12.2, 12.3], "RPBE": [-0.27, 0.07, 12.1, 12.3, 12.3], "bonds_at_the_saddle": "Si–Cl 2.87 Å", "log10_prefactor": 12.8}, {"step": "CHCHCHC* → CHCHC* + CH*", "times": "2", "rev-vdW-DF2": [0.25, 1.31, -0.2, 2.1, 3.7], "r²SCAN+rVV10": [0.22, 1.42, -1.5, 1.1, 2.9], "optB88-vdW": [0.21, 1.28, 0.1, 2.4, 4.0], "RPBE": [0.33, 1.44, -1.6, 0.9, 2.8], "bonds_at_the_saddle": "C–C 2.10 Å", "log10_prefactor": 13.6}, {"step": "SiCl2* → SiCl* + Cl*", "rev-vdW-DF2": [-0.29, 0.1, 11.8, 12.0, 12.1], "r²SCAN+rVV10": [-0.3, 0.17, 11.0, 11.3, 11.5], "optB88-vdW": [-0.36, 0.06, 12.1, 12.3, 12.4], "RPBE": [-0.42, 0.11, 11.7, 11.9, 12.0], "bonds_at_the_saddle": "Si–Cl 2.88 Å", "log10_prefactor": 12.8}, {"step": "CHCHC* → CHC* + CH*", "times": "2", "rev-vdW-DF2": [0.7, 1.68, -3.4, -0.3, 1.8], "r²SCAN+rVV10": [0.64, 1.76, -4.2, -1.1, 1.2], "optB88-vdW": [0.69, 1.66, -3.2, -0.2, 1.9], "RPBE": [0.67, 1.62, -2.7, 0.2, 2.2], "bonds_at_the_saddle": "C–C 2.09 Å", "log10_prefactor": 14.4}, {"step": "H2(g) → H2*", "times": "15/2", "rev-vdW-DF2": [-0.38, 0.0, 5.8, 5.7, 5.7], "r²SCAN+rVV10": [-0.44, 0.0, 5.8, 5.7, 5.7], "optB88-vdW": [-0.37, 0.0, 5.8, 5.7, 5.7], "RPBE": [-0.18, 0.0, 5.5, 5.4, 5.4]}, {"step": "SiCl* → Cl* + Si*", "rev-vdW-DF2": [-0.46, 0.15, 11.3, 11.6, 11.8], "r²SCAN+rVV10": [-0.58, 0.17, 11.1, 11.4, 11.6], "optB88-vdW": [-0.44, 0.18, 11.0, 11.3, 11.5], "RPBE": [-0.55, 0.18, 10.9, 11.3, 11.5], "bonds_at_the_saddle": "Si–Cl 2.59 Å", "log10_prefactor": 12.9}, {"step": "H2* → 2 H*", "times": "15/2", "rev-vdW-DF2": [-0.09, 0.58, 7.4, 8.3, 8.9], "r²SCAN+rVV10": [-0.1, 0.61, 7.2, 8.1, 8.7], "optB88-vdW": [-0.05, 0.62, 7.1, 8.0, 8.7], "RPBE": [0.03, 0.65, 6.7, 7.7, 8.4], "bonds_at_the_saddle": "H–H 1.29 Å", "log10_prefactor": 13.4}, {"step": "CHC* + H* → CH2C*", "times": "2", "rev-vdW-DF2": [-0.57, 0.47, 8.1, 9.0, 9.6], "r²SCAN+rVV10": [-0.55, 0.57, 7.1, 8.2, 8.9], "optB88-vdW": [-0.65, 0.48, 8.1, 9.0, 9.6], "RPBE": [-0.74, 0.47, 8.2, 9.1, 9.7], "bonds_at_the_saddle": "C–H 1.67 Å", "log10_prefactor": 13.2}, {"step": "CH2C* + H* → CH2CH*", "times": "2", "rev-vdW-DF2": [-0.22, 0.62, 6.6, 7.7, 8.5], "r²SCAN+rVV10": [-0.26, 0.67, 6.1, 7.3, 8.2], "optB88-vdW": [-0.21, 0.65, 6.3, 7.5, 8.4], "RPBE": [-0.28, 0.61, 6.7, 7.8, 8.6], "bonds_at_the_saddle": "C–H 1.73 Å", "log10_prefactor": 13.2}, {"step": "2 CH* → C2H2*", "times": "3", "rev-vdW-DF2": [-0.03, 1.25, -0.3, 2.0, 3.6], "r²SCAN+rVV10": [0.04, 1.36, -1.5, 1.1, 2.8], "optB88-vdW": [0.06, 1.3, -0.9, 1.5, 3.2], "RPBE": [0.01, 1.3, -0.9, 1.6, 3.3], "bonds_at_the_saddle": "C–C 2.31 Å", "log10_prefactor": 13.0}, {"step": "C2H2* + H* → CH2CH*", "times": "3", "rev-vdW-DF2": [-0.24, 0.77, 5.4, 6.8, 7.8], "r²SCAN+rVV10": [-0.26, 0.8, 5.1, 6.5, 7.5], "optB88-vdW": [-0.31, 0.79, 5.2, 6.6, 7.6], "RPBE": [-0.44, 0.72, 6.0, 7.3, 8.2], "bonds_at_the_saddle": "C–H 1.66 Å", "log10_prefactor": 13.6}, {"step": "CH2CH* + H* → C2H4*", "times": "5", "rev-vdW-DF2": [0.14, 0.88, 4.1, 5.8, 6.9], "r²SCAN+rVV10": [0.18, 0.95, 3.4, 5.1, 6.4], "optB88-vdW": [0.04, 0.87, 4.2, 5.8, 7.0], "RPBE": [-0.18, 0.83, 4.6, 6.2, 7.3], "bonds_at_the_saddle": "C–H 1.66 Å", "log10_prefactor": 13.5}, {"step": "C2H4* → C2H4(g)", "times": "5", "rev-vdW-DF2": [0.83, 0.83, 7.2, 8.6, 9.5], "r²SCAN+rVV10": [0.89, 0.89, 6.6, 8.1, 9.1], "optB88-vdW": [0.85, 0.85, 7.0, 8.4, 9.3], "RPBE": [0.27, 0.27, 13.0, 13.1, 13.1], "log10_prefactor": 15.9}, {"step": "Cl* + H* → HCl(g)", "times": "3", "values": "as above"}]}]}, "competing_reactions": {"fastest_steps_of_each_reactant_and_ligand": {"HfCp2Cl2*": [{"step": "HfCp2Cl2* → HfCp2Cl* + Cl*", "rev-vdW-DF2": [0.03, 0.09, 11.4, 11.5, 11.6], "r²SCAN+rVV10": [0.12, 0.12, 11.3, 11.5, 11.6], "optB88-vdW": [0.14, 0.14, 11.4, 11.5, 11.6], "RPBE": [0.38, 0.38, 10.0, 10.7, 11.1], "bonds_at_the_saddle": "Hf–Cl 3.26 Å", "log10_prefactor": 12.3}, {"step": "HfCp2Cl2* → Hf(cyclo[CCHCHCHCH])CpCl2* + H*", "values": "as above"}, {"step": "HfCp2Cl2* + Si* → HfCp2Cl* + SiCl*", "note": "Its top isn't a converged saddle, but is held where a learned potential's was.", "rev-vdW-DF2": [0.49, 0.59, 6.0, 7.1, 7.8], "r²SCAN+rVV10": [0.71, 0.77, 4.1, 5.5, 6.5], "optB88-vdW": [0.58, 0.62, 5.7, 6.8, 7.6], "RPBE": [0.93, 0.93, 3.6, 5.2, 6.2], "log10_prefactor": 12.2}, {"step": "HfCp2Cl2* → HfCp2Cl2(g)", "rev-vdW-DF2": [1.95, 1.95, -2.0, 1.5, 3.8], "r²SCAN+rVV10": [2.09, 2.09, -3.5, 0.2, 2.8], "optB88-vdW": [2.07, 2.07, -3.2, 0.4, 3.0], "RPBE": [0.21, 0.21, 13.0, 13.1, 13.1], "log10_prefactor": 18.6}], "SiHCl3*": [{"step": "SiHCl3* → SiCl3* + H*", "values": "as above"}, {"step": "SiHCl3* → SiHCl2* + Cl*", "rev-vdW-DF2": [-0.91, 0.09, 11.4, 11.5, 11.7], "r²SCAN+rVV10": [-0.88, 0.16, 10.6, 10.9, 11.1], "optB88-vdW": [-1.02, 0.05, 11.8, 11.9, 12.0], "RPBE": [-0.94, 0.07, 11.5, 11.7, 11.8], "bonds_at_the_saddle": "Si–Cl 2.90 Å", "log10_prefactor": 12.3}, {"step": "SiHCl3* → SiHCl3(g)", "rev-vdW-DF2": [1.71, 1.71, -1.2, 1.9, 4.0], "r²SCAN+rVV10": [1.72, 1.72, -1.2, 1.8, 4.0], "optB88-vdW": [1.68, 1.68, -0.9, 2.1, 4.2], "RPBE": [0.52, 0.52, 11.5, 12.4, 12.9], "log10_prefactor": 16.9}], "H2*": [{"step": "H2* → H2(g)", "values": "as above"}, {"step": "H2* → 2 H*", "values": "as above"}, {"step": "H2* + Cl* → Cl* + 2 H*", "note": "No minimum was found for HCl*, whose pieces stand for it.", "rev-vdW-DF2": [-0.09, 1.49, -2.6, 0.1, 1.9], "r²SCAN+rVV10": [-0.1, 1.54, -3.1, -0.3, 1.6], "optB88-vdW": [-0.05, 1.58, -3.6, -0.7, 1.3], "RPBE": [0.03, 1.55, -3.2, -0.5, 1.5], "bonds_at_the_saddle": "H–H 1.56 Å, H–Cl 1.34 Å", "log10_prefactor": 13.2}], "(Cp)*": [{"step": "(Cp)* → cyclo[CCHCHCHCH]* + H*", "values": "as above"}]}, "the_precursor_alone": {"about": "One dose and purge of the precursor on the clean face at 400 °C, in rev-vdW-DF2's simulation.", "gases_given_off_less_taken_up_per_nm2": {"H2(g)": 2.3, "HfCp2Cl2(g)": -1.8, "HfCl4(g)": 0.89, "C2H2(g)": 0.049}, "left_on_each_nm2": {"CHCHCHC*": 1.3, "CHCHC*": 0.99, "Hf(cyclo[CCHCHCHCH])*": 0.55, "C2*": 0.46, "cyclo[CCHCHCHCH]*": 0.45, "Hf(cyclo[CCHCHCHCH])(Cp)*": 0.34}, "one_of_its_routes": "HfCp2Cl2(g) → 1/2 Hf(cyclo[CCHCHCHCH])(Cp)* + 1/2 HfCl4(g) + cyclo[CCHCHCHCH]* + 3/4 H2(g)", "steps": [{"step": "HfCp2Cl2(g) → HfCp2Cl2*", "values": "as above"}, {"step": "HfCp2Cl2* → Hf(cyclo[CCHCHCHCH])CpCl2* + H*", "values": "as above"}, {"step": "Hf(cyclo[CCHCHCHCH])CpCl2* → HfCpCl2* + cyclo[CCHCHCHCH]*", "values": "as above"}, {"step": "HfCpCl2* → HfCpCl* + Cl*", "times": "1/2", "values": "as above"}, {"step": "HfCpCl2* → HfCl2* + (Cp)*", "times": "1/2", "note": "Its top is the highest of several saddles.", "rev-vdW-DF2": [0.82, 1.42, -1.4, 1.1, 3.0], "r²SCAN+rVV10": [1.03, 1.61, -3.4, -0.5, 1.6], "optB88-vdW": [0.84, 1.39, -1.0, 1.5, 3.2], "RPBE": [0.93, 1.54, -2.7, 0.1, 2.1], "bonds_at_the_saddle": "Hf–C 3.26 Å", "log10_prefactor": 13.7}, {"step": "HfCpCl* → Hf(Cp)* + Cl*", "times": "1/2", "values": "as above"}, {"step": "(Cp)* → cyclo[CCHCHCHCH]* + H*", "times": "1/2", "values": "as above"}, {"step": "Hf(Cp)* + cyclo[CCHCHCHCH]* → Hf(cyclo[CCHCHCHCH])(Cp)*", "times": "1/2", "rev-vdW-DF2": [-0.3, 0.64, 6.2, 7.3, 8.1], "r²SCAN+rVV10": [-0.43, 0.62, 6.3, 7.4, 8.2], "optB88-vdW": [-0.29, 0.62, 6.3, 7.4, 8.2], "RPBE": [-0.13, 0.64, 6.1, 7.2, 8.1], "bonds_at_the_saddle": "Hf–C 2.87 Å", "log10_prefactor": 12.9}, {"step": "HfCl2* + Cl* → HfCl3*", "times": "1/2", "rev-vdW-DF2": [-0.56, 0.25, 9.6, 10.0, 10.4], "r²SCAN+rVV10": [-0.69, 0.26, 9.5, 9.9, 10.3], "optB88-vdW": [-0.57, 0.29, 9.2, 9.7, 10.1], "RPBE": [-0.62, 0.44, 7.6, 8.4, 9.0], "bonds_at_the_saddle": "Hf–Cl 3.42 Å", "log10_prefactor": 12.2}, {"step": "HfCl3* + Cl* → HfCl4*", "times": "1/2", "rev-vdW-DF2": [-0.08, 0.32, 8.3, 8.9, 9.3], "r²SCAN+rVV10": [-0.07, 0.35, 7.9, 8.5, 9.0], "optB88-vdW": [-0.05, 0.33, 8.2, 8.8, 9.2], "RPBE": [0.21, 0.66, 4.7, 5.9, 6.7], "bonds_at_the_saddle": "Hf–Cl 3.12 Å", "log10_prefactor": 11.6}, {"step": "HfCl4* → HfCl4(g)", "times": "1/2", "rev-vdW-DF2": [2.69, 2.69, -10.3, -5.5, -2.2], "r²SCAN+rVV10": [2.87, 2.87, -12.2, -7.1, -3.5], "optB88-vdW": [2.71, 2.71, -10.5, -5.6, -2.3], "RPBE": [1.09, 1.09, 6.8, 8.6, 9.8], "log10_prefactor": 18.2}, {"step": "2 H* → H2*", "times": "3/4", "values": "as above"}, {"step": "H2* → H2(g)", "times": "3/4", "values": "as above"}]}, "by_thermodynamics": {"about": "Each reactant's most favourable overall reaction by itself or with the film, whatever its rate, among the calculated solids and this network's gases, by rev-vdW-DF2's free energy at 300 °C.", "HfCp2Cl2": {"reaction": "19 HfSi(s) + HfCp2Cl2(g) → 19/2 HfSi2(s) + 10 HfC(s) + 1/2 HfCl4(g) + 5 H2(g)", "electronic energy, and free energy at 200, 300 and 400 °C with each gas at 1 bar, in eV": {"rev-vdW-DF2": [-5.4, -9.36, -9.87, -10.42], "r²SCAN+rVV10": [-4.81, -8.77, -9.28, -9.82], "optB88-vdW": [-6.1, -10.06, -10.57, -11.12], "RPBE": [-1.61, -5.57, -6.08, -6.63]}, "agreement": "The functionals agree on the sign at 300 °C, where they differ by up to 4.49 eV, or 50% of its mean size."}, "SiHCl3": {"reaction": "5/2 HfSi(s) + SiHCl3(g) → 7/4 HfSi2(s) + 3/4 HfCl4(g) + 1/2 H2(g)", "electronic energy, and free energy at 200, 300 and 400 °C with each gas at 1 bar, in eV": {"rev-vdW-DF2": [-0.91, -1.11, -1.15, -1.18], "r²SCAN+rVV10": [-0.71, -0.92, -0.95, -0.99], "optB88-vdW": [-0.93, -1.14, -1.17, -1.21], "RPBE": [-0.88, -1.08, -1.11, -1.15]}, "agreement": "The functionals agree on the sign at 300 °C, where they differ by up to 0.22 eV, or 20% of its mean size."}, "H2": "none"}, "decomposition_in_the_gas": {"method": "Single points in Gaussian bases in our DFT code, on PBE0-D3(BJ) structures, for the single steps that a search with the learned potential OrbMol-v2 found likeliest. Saddles have transition-state theory's rates, and bonds that break without one a ceiling, from rejoining at every collision. The rates are for 10 Pa of the vapour in 100 Pa of N2, and are forward ones alone, so less is lost where the products rejoin. Surfaces, chains and routes of several steps aren't counted, and can be far faster. Against 5 measured rates of silanes' and aluminium alkyls' eliminations at high pressure, the rates were off by a mean factor of 18.1 in ωB97M-V, 19.8 in PBE0-D3(BJ) and 86.0 in r²SCAN-D4. As free-energy barriers, in ωB97M-V, 8 differences between them of over 0.2 eV (0.68 on average) were 29% off, and 100% had the right sign. So ωB97M-V missed our pass mark (tenfold, with differences under 50% off and 85% right in sign). No transition metal's rate was checked, nor the slowing at low pressure. These rates aren't in the simulation.", "HfCp2Cl2": {"fastest_at_400_°C": "HfCp2Cl2 → HfCpCl2 + Cp", "log10 of a ceiling on the calculated channels' forward rate per second at 200, 300 and 400 °C": {"ωB97M-V": [-21.7, -14.3, -9.2], "PBE0-D3(BJ)": [-20.1, -13.1, -8.1], "r²SCAN-D4": [-18.5, -11.7, -6.9], "ωB97M(2)": [-23.4, -15.8, -10.4]}}, "SiHCl3": {"fastest_at_400_°C": "SiHCl3 → SiCl2 + HCl", "log10 of the calculated channels' forward rate per second at 200, 300 and 400 °C": {"ωB97M-V": [-18.0, -12.5, -8.6], "PBE0-D3(BJ)": [-16.2, -11.0, -7.4], "r²SCAN-D4": [-15.6, -10.5, -7.0], "ωB97M(2)": [-18.8, -13.1, -9.2], "CCSD(T)": [-18.4, -12.8, -8.9]}}, "H2": {"fastest_at_400_°C": "H2 → 2 H", "log10 of a ceiling on the calculated channels' forward rate per second at 200, 300 and 400 °C": {"ωB97M-V": [-39.8, -31.6, -25.8], "PBE0-D3(BJ)": [-38.0, -30.1, -24.5], "r²SCAN-D4": [-39.4, -31.3, -25.6], "ωB97M(2)": [-39.8, -31.6, -25.8], "CCSD(T)": [-40.2, -31.9, -26.1]}}}}, "simulated_growth": {"about": "Simulated every 25 °C. Growth is the metal's atoms a nm² in the last cycle, and counts from 0.15. It's unlimited, as in chemical vapour deposition, if it's over 30 or if a dose of the precursor by itself still deposits over a quarter as much after 200 to 1,900 s of it, on the shared steps, which lack any traps or routes that this cycle's add. That deposit may then still be changing, by tenfold or more. What one reactant deposits otherwise is named at about that share, and etching is a net loss of the metal. Such rates assume an endless supply of gas. Self-limited growth needn't be saturated, since the cycle may clear the residues that stop a reactant by itself. A window is where growth is self-limited, the metal's share of the deposit is within 9 at.% of the film's, the precursor doesn't go on depositing with its residues, and no foreign solid is named. One is named only if it's favoured at the end of every dose (in unlimited growth, of the precursor's), among the elements and the incomplete set of compounds, nearly all binary, that were calculated. The face also has to hold over one atom a nm² of each of its foreign elements, even if only in whole ligands, so a solid may be favoured within a window too. Of several, the one that gains most for each of its atoms is named, though another may be more stable. All four functionals put every checked deposition from a halide, a carbonyl or RuO4 too far uphill, by about half of its enthalpy's mean size, so a lack of growth, or etching, may be false even where they agree.", "doubt": "The precursor's carbon has no sink in the model's main runs, so any that stays shuts the face, and limits the growth by assumption. A lack of deposition by the precursor alone, or a window's upper end, is therefore no sign that it's stable. In the other limit, if its carbon can also become graphite with no barrier, which may be too easy, the precursor alone first goes on depositing at 575 °C in rev-vdW-DF2. Only bare C atoms and chains become graphite, so any other fragments can jam the face, and delay that by over 100 K. In rev-vdW-DF2 at 200 to 225 °C a dose converts or removes nearly all of the main solid in the one layer within reach, so with a deeper reach it might go on.", "rev-vdW-DF2": {"outcomes": {"50 °C": "no growth of HfSi, with solid HfCl3 favoured", "75 to 175 °C": "no growth of HfSi", "200 to 225 °C": "no growth of HfSi, with solid HfC favoured; a dose converts or removes nearly all of the main solid within reach, so the amounts may depend on that assumed depth", "250 to 375 °C": "no growth of HfSi, with solid HfC favoured", "400 to 525 °C": "no growth of HfSi", "550 °C": "no growth of HfSi; a dose converts or removes nearly all of the main solid within reach, so the amounts may depend on that assumed depth", "575 to 625 °C": "etching; a dose converts or removes nearly all of the main solid within reach, so the amounts may depend on that assumed depth", "650 °C": "etching"}, "°C": [100, 150, 200, 250, 300, 350, 400], "Hf in a cycle": [0, 0, 0, 0, 0, 0, 0], "Si in a cycle": [0.007, 0, 0, 0, 0, 0, 0], "Hf from the precursor alone, with no sink for its carbon": [0, 0, 0, 0, 0, 0, 0], "Hf from the precursor alone, if its residues can form solids, and its carbon graphite, with no barrier": [0, 0, 0, 0, 0, 0, 0], "still_changing_in_the_last_cycle": "125 °C", "where_the_layer_swings_from_cycle_to_cycle_so_that_the_last_ones'_mean_is_given": "350 to 375 °C", "C left in broken ligands by its first dose": [2.1, 7.1, 7.1, 7.3, 8.3, 13, 16], "at_400_°C_where_the_cycles_give_no_growth": {"left_on_each_nm2": {"Si*": 3.1, "Cl*": 0.98, "C2*": 0.47}, "most_limiting_step": "Hf(Cp)* → Hf* + (Cp)*, in the dose and purge of HfCp2Cl2. Its barrier on the bare face is 2.06 eV. Made ten times faster both ways, it raises the growth a few cycles later from 7.9e-06 to 6.8e-05, the most of 23 tried that pile up no residue. Over the last 20 of 200 more cycles the mean growth is 6.8e-05 with that haste, and 7.9e-06 without. It makes a bare adatom, which real growth may not need."}}, "r²SCAN+rVV10": {"outcomes": {"50 to 125 °C": "no growth of HfSi, with solid HfCl3 favoured", "150 °C": "no growth of HfSi", "175 °C": "no growth of HfSi; a dose converts or removes nearly all of the main solid within reach, so the amounts may depend on that assumed depth", "200 °C": "no growth of HfSi", "225 °C": "no growth of HfSi, with solid SiC favoured", "250 °C": "no growth of HfSi, with solid SiC favoured; a dose converts or removes nearly all of the main solid within reach, so the amounts may depend on that assumed depth", "275 to 350 °C": "no growth of HfSi, with solid HfC favoured; a dose converts or removes nearly all of the main solid within reach, so the amounts may depend on that assumed depth", "375 to 650 °C": "no growth of HfSi"}, "°C": [100, 150, 200, 250, 300, 350, 400], "Hf in a cycle": [0, 0, 0, 0, 0, 0, 0], "Si in a cycle": [0, 0, 0.025, 0, 0, 0, 0], "Hf from the precursor alone, with no sink for its carbon": [0, 0, 0, 0, 0, 0, 0], "Hf from the precursor alone, if its residues can form solids, and its carbon graphite, with no barrier": [0, 0, 0, 0, 0, 0, 0], "still_changing_in_the_last_cycle": "50 and 200 to 225 °C", "C left in broken ligands by its first dose": [2.5, 6.3, 7.1, 7.1, 7.2, 7.6, 11], "at_400_°C_where_the_cycles_give_no_growth": {"left_on_each_nm2": {"Si*": 7.5, "Cl*": 1.4}, "most_limiting_step": "HfCl* → Hf* + Cl*, in the dose and purge of HfCp2Cl2. Its barrier on the bare face is 1.30 eV. Made ten times faster both ways, it raises the growth a few cycles later from 5.8e-08 to 4.9e-07, the most of 41 tried that pile up no residue. Over the last 20 of 200 more cycles the mean growth is 5e-07 with that haste, and 4.3e-08 without. It makes a bare adatom, which real growth may not need."}}, "optB88-vdW": {"outcomes": {"50 to 175 °C": "no growth of HfSi, with solid HfCl3 favoured", "200 to 400 °C": "no growth of HfSi, with solid HfC favoured", "425 to 550 °C": "no growth of HfSi", "575 to 650 °C": "etching"}, "°C": [100, 150, 200, 250, 300, 350, 400], "Hf in a cycle": [0, 0, 0, 0, 0, 0, 0], "Si in a cycle": [0, 0, 0, 0, 0, 0, 0], "Hf from the precursor alone, with no sink for its carbon": [0, 0, 0, 0, 0, 0, 0], "Hf from the precursor alone, if its residues can form solids, and its carbon graphite, with no barrier": [0, 0, 0, 0, 0, 0, 0], "still_changing_in_the_last_cycle": "50 °C", "where_the_layer_swings_from_cycle_to_cycle_so_that_the_last_ones'_mean_is_given": "375 °C", "C left in broken ligands by its first dose": [4.0, 7.1, 7.1, 7.2, 7.3, 8.8, 14], "at_400_°C_where_the_cycles_give_no_growth": {"left_on_each_nm2": {"Si*": 3.0, "Cl*": 1.4, "C2*": 0.95, "C*": 0.055}}}, "RPBE": {"outcomes": {"50 to 275 °C": "no growth of HfSi", "300 to 375 °C": "no growth of HfSi; a dose converts or removes nearly all of the main solid within reach, so the amounts may depend on that assumed depth", "400 to 625 °C": "no growth of HfSi", "650 °C": "etching"}, "°C": [100, 150, 200, 250, 300, 350, 400], "Hf in a cycle": [0, 0, 0, 0, 0, 0, 0], "Si in a cycle": [0, 0, 0, 0, 0, 0, 0], "Hf from the precursor alone, with no sink for its carbon": [0, 0, 0, 0, 0, 0, 0], "Hf from the precursor alone, if its residues can form solids, and its carbon graphite, with no barrier": [0, 0, 0, 0, 0, 0, 0.024], "C left in broken ligands by its first dose": [0, 0, 0, 0.011, 0.073, 0.31, 0.73], "at_400_°C_where_the_cycles_give_no_growth": {"left_on_each_nm2": {}, "most_limiting_step": "HfCl* → Hf* + Cl*, in the dose and purge of HfCp2Cl2. Its barrier on the bare face is 1.25 eV. Made ten times faster both ways, it raises the growth a few cycles later from 0.0009 to 0.0057, the most of 51 tried that pile up no residue. Over the last 20 of 200 more cycles the mean growth is 0.0057 with that haste, and 0.0009 without. It makes a bare adatom, which real growth may not need."}}, "rev-vdW-DF2, if every adsorbate crowds every other": {"50 to 175 °C": "no growth of HfSi, with solid HfCl3 favoured", "200 to 350 °C": "no growth of HfSi, with solid C favoured", "375 to 400 °C": "no growth of HfSi, with solid HfC favoured", "425 to 525 °C": "no growth of HfSi", "550 to 600 °C": "no growth of HfSi; a dose converts or removes nearly all of the main solid within reach, so the amounts may depend on that assumed depth", "625 to 650 °C": "etching"}, "rev-vdW-DF2, if a metal atom can join or leave the film with one halogen, as at a kink": {"50 °C": "no growth of HfSi, with solid HfCl3 favoured", "75 to 175 °C": "no growth of HfSi", "200 to 225 °C": "no growth of HfSi, with solid HfC favoured; a dose converts or removes nearly all of the main solid within reach, so the amounts may depend on that assumed depth", "250 to 350 °C": "no growth of HfSi, with solid HfC favoured", "375 °C": "etching, with solid HfC favoured", "400 to 450 °C": "etching", "475 to 650 °C": "etching; a dose converts or removes nearly all of the main solid within reach, so the amounts may depend on that assumed depth"}}, "one_simulated_cycle": {"about": "Cycle 20 of rev-vdW-DF2's simulation at 400 °C, on each nm². Only the largest amounts are given.", "doses": [{"dose": "HfCp2Cl2", "gases_given_off_less_taken_up": {"H2(g)": 1.9, "HfCp2Cl2(g)": -1.6, "HfCl4(g)": 1.1, "C2H2(g)": 0.058}, "left_after_its_purge": {"Si*": 3.1, "CHCHCHC*": 1.5, "CHCHC*": 1.1, "cyclo[CCHCHCHCH]*": 0.52, "C2*": 0.51, "Hf(cyclo[CCHCHCHCH])*": 0.33}, "change_in_solids": {}}, {"dose": "SiHCl3", "gases_given_off_less_taken_up": {"SiHCl3(g)": -37000, "SiCl2(g)": 37000, "HCl(g)": 37000, "H2(g)": 11, "SiCl4(g)": 7.2, "SiH2Cl2(g)": 1.7, "C2H2(g)": 0.58}, "left_after_its_purge": {"SiCl3*": 3.0, "Cl*": 2.5, "CHCHCHC*": 1.2, "CHCHC*": 0.74, "C2*": 0.73, "cyclo[CCHCHCHCH]*": 0.39}, "change_in_solids": {"HfSi(s)": -0.069, "HfSi2(s)": -0.044, "Hf5Si4(s)": 0.02}}, {"dose": "H2", "gases_given_off_less_taken_up": {"H2(g)": -14, "HCl(g)": 11, "C2H4(g)": 2.8, "CH4(g)": 2.6, "C2H2(g)": 0.45, "CpH(g)": 0.061, "SiHCl3(g)": 0.0053}, "left_after_its_purge": {"Si*": 3.1, "Cl*": 0.98, "C2*": 0.47}, "change_in_solids": {"HfSi(s)": 0.069, "HfSi2(s)": 0.044, "Hf5Si4(s)": -0.02}}]}, "simulated_window_up_to_400_°C": {"rev-vdW-DF2": "none", "r²SCAN+rVV10": "none", "optB88-vdW": "none", "RPBE": "none", "agreement": "No functional has one.", "rev-vdW-DF2, if every adsorbate crowds every other": "none", "rev-vdW-DF2, if the steps whose tops weren't found have no barrier": "none", "rev-vdW-DF2, if a metal atom can join or leave the film with one halogen, as at a kink": "none"}}